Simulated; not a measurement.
{"formula": "Pd3CuSb8", "space_group": "R-3", "property": "Mössbauer parameters", "of": {"nucleus": "121Sb"}, "method": {"name": "r²SCAN", "program": "dft", "known_error": "In our tests its isomer shifts missed 16 measured ones by 0.5 mm/s on average, and its quadrupole couplings missed 83 measured ones of various elements, three of them Sb's, by 10% in the median."}, "notes": ["The parameters are for atoms at rest. Velocities are for the γ ray of 37.13 keV. The coupling is eQVzz, for the ground level's tabulated quadrupole moment Q of −543 mb (Stone, IAEA, INDC(NDS)-0833, 2021). A site's number counts its element's sites in the structure's order.", "The isomer shift is against InSb, from the density at the nucleus by a straight line that is fitted to the measured shifts of 16 sites. In our tests that line put InSb itself at +0.47 mm/s, and not at zero. How well it ranks similar crystals hasn't been tested.", "Spin–orbit coupling is left out, which can move the gradients at and beside Sb. In our tests it moved some heavy elements' by next to nothing, and Bi's in Bi₂Se₃ by over half.", "Where the asymmetry is near 1, the signs and Vzz's axis say little."], "values": {"sites": {"Sb1": {"isomer_shift_mm_per_s": -1.05, "quadrupole_coupling_mm_per_s": -2.46, "Vzz_1e21_V_per_m2": 5.62, "asymmetry": 0, "Vzz_axis": "along c (towards a neighbouring Sb)"}, "Sb2": {"isomer_shift_mm_per_s": -1.49, "quadrupole_coupling_mm_per_s": 1.97, "Vzz_1e21_V_per_m2": -4.5, "asymmetry": 0.89, "Vzz_axis": "at 88° to its shortest bond (to Cu)"}}, "mean_isomer_shift_mm_per_s": -1.38}, "structure": {"cell": {"a": 9.187, "c": 11.314}, "sites": [["Pd", "9d", 0.5, 0, 0.5], ["Cu", "3b", 0, 0, 0.5], ["Sb", "6c", 0, 0, 0.1254], ["Sb", "18f", 0.0025, 0.2502, 0.6239]], "relaxed_in": "r²SCAN", "starting_structure": "a calculated one, made by putting other elements into a structure from the Materials Project or the Crystallography Open Database and relaxing it with the learned potential PET-OMat"}, "ground_state": {"method": "r²SCAN", "program": "dft", "energy_above_hull_meV_per_atom": 32, "magnetic_order": "none"}, "notes_on_the_results": {"notes": ["By Löwdin's projections, Sb1's valence shell holds 1.72 s and 3.27 p electrons, of which the p orbital along the axis of Vzz holds 1.01 electrons, and the two across it 1.13 each on average; Sb2's valence shell holds 1.76 s and 3.29 p electrons, of which the p orbital along the axis of Vzz holds 1.14 electrons, and the two across it 1.08 each on average. These counts move charge from anions to cations, so they compare only between sites with like neighbours, and to about 0.03 electron. In our tests an imbalance of under 0.2 electron followed the gradient poorly. In a few test crystals an s electron was worth about −19 mm/s of shift, and a p electron +1."]}, "run_times": {"this_property": ["r²SCAN single point with electric field gradients, 2 runs (12 atoms): 13 s (432 k-points) and 21 s (686 k-points) on 16 vCPUs (AMD EPYC).", "r²SCAN single point (12 atoms, 432 k-points): 11 s on 16 vCPUs (AMD EPYC).", "Together these used 12 vCPU-minutes."]}}